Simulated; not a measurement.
{"formula": "Tl2HgGeTe4", "space_group": "I-42m", "property": "spin–orbit splittings at the band edges", "method": {"name": "r²SCAN with spin–orbit coupling", "program": "dft", "known_error": "In our tests on 11 semiconductors with no atom heavier than tellurium, r²SCAN's split-off energies were typically 5% under the measured ones (in Carrier and Wei, arXiv:cond-mat/0403409), while its gaps are usually too narrow, and its spin splittings have had only one test against measurement (Sakano et al., arXiv:1205.3005)."}, "notes": ["The bands, and so the gap, were made self-consistent with spin–orbit coupling, with no atom moved.", "Coordinates of k are in the reciprocal axes of the conventional cell.", "The remaining notes are on the crystal's structure and ground state.", "The ground state's two gaps alone don't show whether spin–orbit coupling has inverted the bands."], "caution": "Some of these results are doubtful; see the notes after them.", "values": {"r²SCAN_gap_without_the_coupling_eV": 0.18, "r²SCAN_gap_with_the_coupling_eV": 0.11, "valence_top_at": "zone-boundary point k = (1, 0, 0)", "conduction_bottom_at": "near k = (0.49, 0.49, 0.27)", "valence_spin_splitting_meV": 0, "valence_spin_splitting_coefficient_α_eV_Å": 0.11, "conduction_spin_splitting_meV": 10}, "structure": {"cell": {"a": 8.421, "c": 7.121}, "sites": [["Tl", "4c", 0, 0.5, 0], ["Hg", "2a", 0, 0, 0], ["Ge", "2b", 0, 0, 0.5], ["Te", "8i", 0.1749, 0.1749, 0.2763]], "relaxed_in": "r²SCAN+rVV10", "starting_structure": "a measured one from the Crystallography Open Database"}, "ground_state": {"method": "r²SCAN+rVV10", "program": "dft", "energy_above_hull_meV_per_atom": 0, "magnetic_order": "none"}, "notes_on_the_results": {"notes": ["In so narrow a gap the coupling may have inverted the bands, which this calculation doesn't check.", "r²SCAN's gap with the coupling, 0.11 eV, is well under HSE06's with spin–orbit coupling, 0.33, which can make the spin splittings many times too large.", "Without the coupling, neither edge is a threefold level that lies clear of the other bands, so no split-off energy is given.", "Spins at the valence edge: the band's two branches lie within 1 meV of each other. Near the zone-boundary point k = (1, 0, 0) they part by 2αk, with a linear coefficient α of 0.11 eV Å across [0 0 1] and next to nothing along it. The spins turn the opposite way to k as k goes round the point, in Dresselhaus's pattern. Their component along any one axis makes up at most 50% of their squared length, with each direction of k weighted by its splitting squared. Rashba's pattern makes up 0% of the spins' squared length, with the same weights.", "Spins at the conduction edge: the band's two branches lie 10 meV apart. The edge is a valley away from the k-points at which time reversal makes them meet, so it has no linear coefficient.", "The remaining notes are on the crystal's structure and ground state.", "In r²SCAN+rVV10, a gap as narrow as this crystal's is often half the real one, or less."]}, "run_times": {"this_property": ["r²SCAN single point, 2 runs (8 atoms): 9 s (32 k-points) and 23 s (192 k-points) on 4 vCPUs (AMD EPYC).", "r²SCAN single point with band energies, 3 runs (8 atoms, 5×5×5 k-mesh): from 19 s (bands at 10 k-points) to 35 s (bands at 60 k-points) on 4 vCPUs (AMD EPYC), summing to 76 s.", "r²SCAN+SOC single point with band energies (8 atoms, 4×4×4 k-mesh, with a search for the band edges over many further k-points): 34 s on 16 vCPUs (AMD EPYC).", "Together these used 16 vCPU-minutes."]}}